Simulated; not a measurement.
{"formula": "Yb2O2Se", "space_group": "P-3m1", "property": "surface energy and work function", "of": {"face": "(1 0 -1 0)", "termination": "half a plane of Se, with YbO at 1.08 Å beneath it as cut"}, "method": {"name": "r²SCAN on a slab", "program": "dft", "known_error": "In our r²SCAN tests on four faces of Fe and Ni, work functions were 0.25 to 1.0 eV too low, and Fe's mean surface energy matched measurement; other magnets' are untested."}, "notes": ["The slab was started in the crystal's magnetic order, and no other was tried at the face.", "Its f electrons can settle in other orbitals than the crystal's, which isn't checked directly. In our tests that moved a metal's surface energy by about 0.1 J/m², and made an oxide's far too high.", "The surface stress is rough: in our test on one face of a metal, it went from 0.8 to 1.9 N/m with the mesh and the thickness.", "The moments are sizes, for each element's outermost atoms, however deep those lie. Each is within a sphere whose radius is about 0.4 of its atom's shortest bond, so a change in that bond at the face changes the value by that alone.", "The cut leaves half of one plane on each side, and a face that ends in a whole plane can have very different values.", "The cut breaks 11.7 Yb–Se (2.96 Å) and 7.8 Yb–O (2.23 Å) bonds per nm², for the two new faces together.", "The slab is bare and stoichiometric. A learned potential (PET-OMat) chose its cut and starting positions, from which r²SCAN relaxed it. A reconstruction may have been missed, and no other thickness was tried.", "The values leave out spin–orbit coupling.", "The remaining notes are on the crystal's structure and ground state.", "r²SCAN binds trivalent Yb too weakly, by about 0.6 eV for each Yb atom beyond its usual error, and divalent YbCl₂ by 0.4, in our tests against measurement. It also puts Yb's filled 4f levels too high, which narrows the gap of a compound of divalent Yb or closes it.", "r²SCAN can give a metal moments that are too large, or that the real one lacks, and can choose the wrong order."], "caution": "Some of these results are doubtful; see the notes after them.", "values": {"surface_energy_J_per_m2": 1.13, "work_function_eV": 5.66, "tensile_surface_stress_averaged_over_directions_N_per_m": 0.1, "outer_atoms_move_out_from_slab_middle_A": {"Se": 0.33}, "moment_within_spheres_of_topmost_atoms_μB": {"Yb": 0.79}, "their_moment_within_spheres_in_the_crystal_μB": {"Yb": 0.82}}, "structure": {"cell": {"a": 3.748, "c": 6.832}, "sites": [["Yb", "2d", "1/3", "2/3", 0.2958], ["O", "2d", "1/3", "2/3", 0.6255], ["Se", "1a", 0, 0, 0]], "relaxed_in": "r²SCAN", "starting_structure": "a measured one from the Crystallography Open Database", "slab": {"atoms": 40, "thickness_A": 13.0, "surface_cell": {"a": 6.83, "b": 7.5, "gamma": 90.0}}}, "ground_state": {"method": "r²SCAN", "program": "dft", "energy_above_hull_meV_per_atom": 0, "magnetic_order": "ferromagnetic", "kind_of_order_is_decided_in_this_method": false}, "notes_on_the_results": {"notes": ["Those differ slightly, which adds to the error of any difference between the runs, and can by itself fail a check.", "The remaining notes are on the crystal's structure and ground state.", "The magnetic order is undecided, since the lowest states are too close to rank with confidence.", "With an open 4f shell on Yb, the crystal may really have a gap: in our tests r²SCAN left none in NaYbS₂, to which HSE06 gave 2.2 eV."]}, "run_times": {"this_property": ["The learned potential PET-OMat, first guess at the structure, which DFT may not use (5 atoms): 10 s on 4 vCPUs (Intel Xeon).", "The learned potential PET-OMat, screening and relaxations of candidate slabs, 3 runs (at most 96 atoms): from 23 s (1 face) to 2.3 min (13 faces) on 16 vCPUs (AMD EPYC), summing to 3.2 min.", "r²SCAN relaxation in a fixed cell, 2 runs (spin-polarised, cell with vacuum): 1.8 min (20 atoms, 50 k-points, 5 steps) and 2.6 min (40 atoms, 30 k-points, 6 steps) on 16 vCPUs (Intel Xeon).", "r²SCAN single point, 6 runs (spin-polarised): from 6 s (5 atoms, 2,250 k-points) to 4.5 min (40 atoms, 64 k-points, cell with vacuum) on 16 vCPUs, summing to 9.2 min.", "r²SCAN relaxation in a fixed cell (10 atoms, 100 k-points, spin-polarised, cell with vacuum, 3 steps): 68 s on 16 vCPUs (Intel Xeon).", "Together these used 4.8 vCPU-hours.", "These runs were for 3 cuts of its faces together."]}}